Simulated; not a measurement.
{"step": "CHNC(CH3)NC* → CH3CNCH* + CN*", "face": "Ir(111)", "about": "Part of a network of reactions for the thermal atomic layer deposition of Ir on itself. The slab was cut from the crystal at rev-vdW-DF2's lattice (a = 3.859 Å), and is 11.1 Å thick, with its lowest 67% of atoms held. In rev-vdW-DF2's tests of this slab with Cl, CO and an adatom, a finer k-mesh than the energies' moved an energy of adsorption by up to 0.02 eV (1.0%), a wider cell (where the site was the same) by 0.05 eV (2.3%), and more held layers by 0.06 eV (2.9%), where the percentages are of those energies' mean size.", "method": "Plane-wave PAW DFT in our DFT code. rev-vdW-DF2 made the structures and vibrations, from starts that learned potentials proposed, and r²SCAN+rVV10, optB88-vdW and RPBE are single points on those structures. optB88-vdW is close kin to rev-vdW-DF2, so their agreement shows little, and RPBE has no dispersion, so it binds large fragments too weakly. A star marks what is adsorbed. Each fragment is alone in its cell on a clean face, where a film that grows is crowded and rough. Energies are electronic, with no zero-point energy unless they say so. The slab is Ir96, with its lowest 64 atoms held, in a cell of 1.03 nm² by 30 Å, with a dipole correction. Its k-mesh is 2×2 shifted for structures and 3×3 shifted for energies, which are extrapolated from a Gaussian smearing of 0.2 eV. Each energy had a search for lower electronic states. rev-vdW-DF2's also tested for a magnet, and the other methods have spin only where it found one. Wavenumbers are with the slab held still, so by the reduced mass the stretch of a bond to one of its atoms is too low, by up to about half where that atom is much the lighter. Reactants and products are each at their lowest found, and apart, from runs that aren't among those timed here. Atoms count as bonded within 1.22 times the sum of their covalent radii plus 0.1 Å, and hollows of different stacking aren't told apart.", "search": "The learned potential PET-MAD began 18 scans and 40 guesses with the bonds half made, and refined the lowest, which it also tried at 24 other places. Another learned potential climbed from 32 copies of the lowest tops. DFT tried 3 of the lowest paths, and a lower one may exist. Moves between sites and conformers are taken to be faster than the step. One calculator jumped between all these structures, which is the likely cause of any warning on its trajectory's energy.", "known_errors": ["Against 15 barriers of small molecules on Ru, Rh, Ir and NiAl, derived from measurements (three are those of functionals that match molecular beams, one of them RPBE), the mean absolute error was 0.41 eV (46% of the mean size) in rev-vdW-DF2, 0.50 (55%) in r²SCAN+rVV10, 0.35 (39%) in optB88-vdW and 0.16 (18%) in RPBE. On average rev-vdW-DF2 put the 7 from the gas 0.56 eV (77%) too low, the 5 splittings on the surface 0.29 eV (31%) too low and the 3 recombinations 0.28 eV (22%) too high. In rev-vdW-DF2, 29 differences between them of over 0.2 eV (0.87 on average) were 58% off, and 86% had the right sign. So rev-vdW-DF2 missed our pass mark (0.2 eV and 25%, with differences under 50% off and 85% right in sign). RPBE met it. Trends between faces are barely tested. No measured case had a halogen, a precursor or a large ligand, or was on Mo or a silicide.", "A random 162 steps were searched again on PET-MAD alone, about three times as hard and from another seed. In rev-vdW-DF2 its top was over 0.1 eV lower (about 14% of a typical barrier) in 24, and that much higher in 11. Only 10 of the lower ones were converged saddles that lead to the products, and those were at most 0.5 eV lower.", "As a test of the program alone, VASP made r²SCAN+rVV10 single points on the same structures for 1099 steps of smaller fragments without spin. Its barriers differed from our DFT code's by a mean 0.004 eV (0.6% of their mean size), and by at most 0.03."], "outcome": "The top is a saddle that was converged on DFT's forces, with a negative curvature along its mode. DFT relaxations from its two sides gave the structures before and after it. Those could stop at 0.05 eV/Å, so either may be a shelf and no true minimum.", "top_above_the_reactants_eV": {"rev-vdW-DF2": 1.69, "r²SCAN+rVV10": 1.68, "optB88-vdW": 1.59, "RPBE": 1.83, "range": "0.24 eV, 14% of their mean size (0.10 eV without RPBE)"}, "reaction_energy_eV": {"rev-vdW-DF2": 1.2, "r²SCAN+rVV10": 1.09, "optB88-vdW": 1.07, "RPBE": 1.17, "range": "0.13 eV, 11% of their mean size (0.13 eV without RPBE)", "signs": "agree"}, "rates": {"about": "By transition-state theory, at kT/h over the highest in free energy of the top and the two sides, with no tunnelling, diffusion or count of equivalent paths. Where two fragments meet, a constant is per site, and is to be multiplied by both coverages. The adsorbate's atoms vibrate harmonically on a rigid slab, with imaginary modes and those under 50 cm⁻¹ raised to that, which understates the entropy of what is loosely bound.", "°C": [200, 300, 400], "forward": {"rev-vdW-DF2_zero_point_change_to_the_top_eV": -0.09, "rev-vdW-DF2_prefactor_over_the_top_at_300_°C_per_s": "6.5e+12", "log10_rate_constant_per_s": {"rev-vdW-DF2": [-4.2, -1.2, 1.0], "r²SCAN+rVV10": [-4.2, -1.1, 1.0], "optB88-vdW": [-3.2, -0.3, 1.7], "RPBE": [-5.7, -2.4, -0.1], "range": [2.5, 2.1, 1.8], "range_without_RPBE": [1.0, 0.9, 0.7]}}, "backward": {"rev-vdW-DF2_zero_point_change_to_the_top_eV": 0.0, "rev-vdW-DF2_prefactor_over_the_top_at_300_°C_per_s": "5.9e+11", "log10_rate_constant_per_s": {"rev-vdW-DF2": [6.5, 7.4, 8.0], "r²SCAN+rVV10": [5.5, 6.6, 7.3], "optB88-vdW": [6.2, 7.1, 7.8], "RPBE": [4.7, 5.9, 6.8], "range": [1.8, 1.5, 1.2], "range_without_RPBE": [1.0, 0.8, 0.7]}}}, "in_rev-vdW-DF2": {"apart": {"CHNC(CH3)NC*": "C to 3 Ir; N to 1 Ir; C to 2 Ir", "CH3CNCH*": "C to 2 Ir; C to 1 Ir", "CN*": "C to 2 Ir; N to 1 Ir"}, "along_the_path": {"before": {"eV_against_the_top_on_the_structures_mesh": -0.8, "parting_N2–C3_Å": 1.35, "bonded": "C to 3 Ir; N to 1 Ir; C to 1 Ir"}, "top": {"eV_against_the_top_on_the_structures_mesh": 0.0, "parting_N2–C3_Å": 2.05, "bonded": "C to 3 Ir; N to 1 Ir; C to 1 Ir (×2)"}, "after": {"eV_against_the_top_on_the_structures_mesh": -0.3, "parting_N2–C3_Å": 2.96, "bonded": "C to 3 Ir; N to 1 Ir; C to 1 Ir (×2)"}}, "at_the_top": {"bonds_to_the_slab_Å": {"C1–Ir(s)": [2.02, 2.09, 2.15], "N2–Ir(s)": [2.2], "C3–Ir(s)": [2.07], "C9–Ir(s)": [2.0]}, "own_bonds_Å": {"C1–N2": 1.28, "C3–C4": 1.5, "C3–N8": 1.36, "N8–C9": 1.29}, "bader_charge_e": -0.6, "bader_charges_e": {"C1": 0.3, "N2": -0.93, "C3": 0.42, "C4": 0.04, "N8": -1.14, "C9": 0.53}, "work_function_eV": {"clean": 5.75, "with_it": 5.51}, "d_band_centre_of_the_bonded_atoms_when_clean_eV": -2.13, "largest_move_of_a_slab_atom_Å": 0.18, "wavenumbers_cm-1": "354i 133 143 164 229 263 274 333 362 390 414 461 492 525 598 793 888 953 1057 1153 1242 1334 1371 1403 1408 1457 2932 2988 2996 3034", "structure_Å": "C1 0.00 0.00 1.33; N2 -0.80 -0.65 2.09; C3 -0.36 -2.64 2.19; C4 0.82 -2.59 3.12; H5 1.65 -2.02 2.70; H6 1.16 -3.62 3.29; H7 0.51 -2.16 4.09; N8 -1.52 -3.05 2.76; C9 -2.62 -3.24 2.12; H10 -3.49 -3.56 2.71; Ir(s) -1.55 -0.69 0.02; Ir(s) -0.12 1.69 0.10; Ir(s) 1.35 -0.73 0.02; Ir(s) -0.10 -3.06 0.18; Ir(s) -2.87 -3.09 0.14"}}, "run_times": ["a search for a fragment's poses with the learned potential PET-MAD (106 atoms): 695 s on 16 vCPUs (AMD EPYC).", "a search for a step's saddles with the learned potential PET-MAD (106 atoms): 1,078 s on 16 vCPUs (AMD EPYC).", "rev-vdW-DF2 search for a saddle and its ends in our DFT code, with the learned potential PET-MAD choosing the steps, 2 runs (106 atoms): 595 to 1,032 s each on 16 vCPUs (AMD EPYC).", "rev-vdW-DF2 relaxation of a slab in our DFT code (96 atoms): 58 s on 16 vCPUs (AMD EPYC).", "rev-vdW-DF2 single point on a slab in our DFT code, with a search for lower electronic states, 3 runs (96 to 106 atoms): 37 to 1,300 s each on 16 vCPUs (AMD EPYC, Intel Xeon).", "r²SCAN+rVV10 single point on a slab in our DFT code, with a search for lower electronic states, 2 runs (96 to 106 atoms): 276 to 973 s each on 16 vCPUs (AMD EPYC, Intel Xeon).", "optB88-vdW single point on a slab in our DFT code, with a search for lower electronic states, 2 runs (96 to 106 atoms): 70 to 393 s each on 16 vCPUs (AMD EPYC, Intel Xeon).", "RPBE single point on a slab in our DFT code, with a search for lower electronic states, 2 runs (96 to 106 atoms): 52 to 93 s each on 16 vCPUs (AMD EPYC, Intel Xeon).", "searches for saddles and their ends with a learned potential, and not DFT (106 atoms): 20 s on one shared H100.", "rev-vdW-DF2 force constants of an adsorbate by finite differences in our DFT code, 2 runs (106 atoms): 924 to 3,203 s each on 16 vCPUs (AMD EPYC, Intel Xeon)."]}